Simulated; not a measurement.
{"formula": "CaLa6In5", "space_group": "Immm", "property": "Bader charges", "method": {"name": "r²SCAN, with Bader's analysis of the density", "program": "our DFT code", "known_error": "In our tests on over 100 crystals, our DFT code's and VASP's mean charges of an element differed by 0.01 e in the median, and by about 0.3 e at most, in perchlorates, where our DFT code's match a calculation with all the electrons."}, "notes": ["Sites are numbered by element in the order of the structure's list, and are given only where an element's atoms differ by 0.05 e or more.", "A Bader charge is not an oxidation state: in a salt it's usually smaller, and in an alloy it also counts how the atoms share the space.", "Our own script averages the atoms' charges, and gives any maximum of the density on a bond between two like atoms of a non-metal or metalloid to those atoms.", "Electrons between the atoms, as in an electride, count as an atom's unless the density has a maximum there."], "structure": {"cell": {"a": 5.677, "b": 7.824, "c": 17.256}, "sites": [["Ca", "2a", 0, 0, 0], ["La", "4h", 0, 0.2255, 0.5], ["La", "8l", 0, 0.2577, 0.1768], ["In", "2d", 0.5, 0, 0.5], ["In", "4i", 0, 0, 0.3322], ["In", "4j", 0.5, 0, 0.1475]], "relaxed_in": "r²SCAN", "starting_structure": "a calculated one from the Alexandria database"}, "values": {"mean_charges_e": {"Ca": 1.13, "La": 1.08, "In": -1.52}, "charges_of_unlike_sites_e": {"La1": 1.03, "La2": 1.11, "In1": -1.63, "In2": -1.33, "In3": -1.66}, "mean_basin_volumes_Å3": {"Ca": 17.8, "La": 27.9, "In": 39.6}}, "ground_state": {"method": "r²SCAN", "program": "our DFT code", "energy_above_hull_meV_per_atom": 61, "magnetic_order": "none"}, "run_times": {"this_property": ["Our DFT code, r²SCAN single point with Bader charges (12 atoms, 240 k-points): 16 s on 16 vCPUs (AMD EPYC)."]}}